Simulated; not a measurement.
{"formula": "RuP4", "space_group": "P-1", "property": "relaxed structure and ground state", "method": {"name": "revPBE+D3", "program": "dft", "in_general": "The crystal is relaxed with density functional theory in a plane-wave PAW code, using revPBE+D3, with spin. That is revPBE, a GGA functional, with the D3(BJ) correction for dispersion forces. DFT starts from a learned potential's guess (PET-MAD or PET-OMat) where that lies near the starting structure, and from the starting structure too where the guess goes far. A few collinear magnetic orders are tried wherever a moment survives, and the relaxation keeps the starting symmetry unless such an order lowers it. All this is at 0 K, for perfectly ordered crystals, without zero-point energy, spin–orbit coupling or a Hubbard U."}, "structure": {"cell": {"a": 4.66, "b": 7.076, "c": 7.444, "alpha": 111.16, "beta": 90.35, "gamma": 100.47}, "sites": [["Ru", "1a", 0, 0, 0], ["Ru", "2i", 0.059, 0.6269, 0.3279], ["P", "2i", 0.1744, 0.1621, 0.785], ["P", "2i", 0.2039, 0.7034, 0.8751], ["P", "2i", 0.2724, 0.4255, 0.4515], ["P", "2i", 0.3391, 0.9142, 0.5623], ["P", "2i", 0.3923, 0.1658, 0.2306], ["P", "2i", 0.4023, 0.6311, 0.0999]], "relaxed_in": "revPBE+D3", "starting_structure": "a measured one from the Crystallography Open Database", "before_relaxation": {"space_group": "P-1", "cell": {"a": 4.713, "b": 7.145, "c": 7.519, "alpha": 111.08, "beta": 90.35, "gamma": 100.48}, "sites": [["Ru", "1a", 0, 0, 0], ["Ru", "2i", 0.0583, 0.6206, 0.3286], ["P", "2i", 0.178, 0.1622, 0.7852], ["P", "2i", 0.2048, 0.7039, 0.8751], ["P", "2i", 0.2729, 0.4271, 0.4511], ["P", "2i", 0.3405, 0.9144, 0.563], ["P", "2i", 0.3914, 0.1679, 0.2315], ["P", "2i", 0.4021, 0.6317, 0.099]]}}, "values": {"volume_Å3_per_atom": 14.96, "density_g_per_cm3": 4.99, "formation_energy_eV_per_atom": -0.555, "band_gap_eV": 1.1, "least_direct_gap_eV": 1.29, "magnetic_order": "none"}, "measured": ["Measured at an unlisted temperature: a = 4.713 Å, b = 7.145 Å, c = 7.519 Å, α = 111.08°, β = 90.35° and γ = 100.48° (Braun and Jeitschko, Zeitschrift für anorganische und allgemeine Chemie 445, 157, 1978; COD 1534314). The relaxed volume is 3.1% smaller. In the measured cell, the relaxed fractional coordinates put every atom within 0.05 Å of its measured place."], "notes_on_the_results": {"notes": ["Relaxed RuP₄: space group P-1, 15 atoms in the primitive cell, 14.96 Å³ per atom, 4.99 g/cm³", "Neighbours: Ru1 and Ru2 have 6 P at 2.31 to 2.37 Å [RuP₆ octahedron, angles 78 to 100°]. P1, P2 and P3 have 2 P at 2.14 to 2.22 Å and 2 Ru at 2.31 to 2.37 Å. P4, P5 and P6 have 3 P at 2.14 to 2.26 Å and 1 Ru at 2.31 to 2.34 Å. The shortest Ru–Ru distance is 3.62 Å.", "Formation energy: −0.555 eV per atom, from hcp Ru (space group P6_3/mmc) and black P (space group Cmce; measured enthalpies usually start from red P or else from white P, which lies higher).", "Magnetism: no moments survive from a start with parallel spins.", "Band gap (revPBE+D3): 1.10 eV, indirect, from a point near k = (−0.26, 0.38, 0.27) to a point near k = (−0.19, 0.06, 0.37). At their nearest, the two edges' k-points lie 0.29 Å⁻¹ apart. The least direct gap is 1.29 eV, at a point near k = (−0.22, 0.33, 0.2). Here k is in the reciprocal axes of the conventional cell."]}, "run_times": {"this_calculation": ["revPBE+D3 single point (15 atoms, 45 k-points, spin-polarised): 16 s on 4 vCPUs (AMD EPYC).", "revPBE+D3 single point (15 atoms, 200 k-points): 5 s on 16 vCPUs (AMD EPYC).", "revPBE+D3 relaxation (15 atoms, 45 k-points, 6 steps): 6 s on 16 vCPUs (Intel Xeon).", "revPBE+D3 single point with band energies (15 atoms, 45 k-points, bands at 186 k-points): 9 s on 16 vCPUs (Intel Xeon).", "revPBE+D3 single point with band energies, 2 runs (15 atoms, 45 k-points): 7 s (bands at 15 k-points) and 15 s (bands at 84 k-points) on 4 vCPUs (AMD EPYC).", "s-dftd3, D3 dispersion energies at several volumes (15 atoms): 1 s on 4 vCPUs (AMD EPYC).", "Together these used 7.9 vCPU-minutes."]}}